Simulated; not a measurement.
{"formula": "Sr4Se3S", "space_group": "P4/mmm", "property": "point defect", "of": {"defect": "S on Se's site", "site": ["Se", "2g", 0, 0, 0.2516]}, "method": {"name": "HSE06 supercell at one k-point, with the atoms held where r²SCAN+rVV10 left them after a search in PBEsol, and corrected for its size", "program": "VASP 6.6.1, with our DFT code for the band gap and the permittivities, and pydefect 0.10.1 for the correction"}, "notes": ["Charges from +2 to −2 were calculated, in a supercell of 48 atoms whose images lie 9.8 Å apart. There, at one mean-value k-point, away from Γ, VASP relaxed 18 defect structures with PBEsol, and then, with r²SCAN+rVV10, the best at each charge that the defect held. A relaxation stops, often at its first step in the second functional, once it is predicted to gain under 4 meV more in the first or 8 meV in the second, and that gain is counted. One that runs out of steps may have up to 50 meV left. The size correction (after Kumagai and Oba) uses a static permittivity of 10.3 to 10.5 by axis. Of two sites it is on the one that is lowest at a charge of 0, by 0.04 eV in PBEsol. Its other charges were started only there, and on another site its levels may differ.", "VASP then ran HSE06 on one of the defect's structures and on the perfect cell, with the atoms held. Those are the states that were stable in r²SCAN or might become so, and the hybrid hasn't tested any other charge. The valence-band top is the perfect cell's highest level, moved by r²SCAN's step from its k-point to the true top, and the gap of 3.1 eV is HSE06's by our DFT code.", "An electron that might trap itself beside it wasn't sought. Only the nearest neighbours are listed, so longer bonds may be left out.", "The remaining notes are on the crystal's structure and ground state.", "The gap in r²SCAN+rVV10 is typically 20 to 30% too narrow, by our tests."], "caution": "Some of these results are doubtful; see the notes after them.", "structure": {"cell": {"a": 4.377, "c": 12.371}, "sites": [["Sr", "1a", 0, 0, 0], ["Sr", "1b", 0, 0, 0.5], ["Sr", "2h", 0.5, 0.5, 0.2549], ["Se", "1c", 0.5, 0.5, 0], ["Se", "2g", 0, 0, 0.2516], ["S", "1d", 0.5, 0.5, 0.5]], "relaxed_in": "r²SCAN+rVV10", "starting_structure": "a calculated one from the Open Quantum Materials Database"}, "values": {"host_band_gap_eV": 3.1, "stable_charges": [0], "transition_levels": []}, "ground_state": {"method": "r²SCAN+rVV10", "program": "our DFT code", "energy_above_hull_meV_per_atom": 8, "magnetic_order": "none"}, "notes_on_the_results": {"notes": ["The defect is neutral at every Fermi level, with no level found in the gap. No positive state was found to be stable in the gap. No negative state was found to be stable in the gap.", "Counting from the valence-band top, the study from r²SCAN+rVV10's energies, in the same gap, has no level in the gap.", "At a charge of 0, it has 6 Sr at 3.01 to 3.07 Å, where Se had 6 Sr at 3.07 to 3.11 Å.", "HSE06 often makes so wide a gap too narrow, by a few tenths of an eV or, in the widest, by over 2 eV, so levels may lie further from one edge or both than is given, and one just inside the true gap may be missed.", "Another form of this crystal is 4 meV per atom lower, so this one may be unstable to a distortion that this supercell can't hold."], "on_the_method": {"known_error": "This sort of defect wasn't checked systematically, but donors' levels deeper than 0.1 eV were 0.3 eV from measured ones on average, and anion vacancies' 0.5 eV."}}, "run_times": {"this_property": ["Our DFT code, r²SCAN single point, 2 runs (8 atoms): 12 s (36 k-points) and 19 s (144 k-points) on 4 vCPUs (Intel Xeon).", "Our DFT code, r²SCAN single point with band energies, 3 runs (8 atoms): from 10 s (36 k-points, bands at 8 k-points) to 16 s (36 k-points, bands at 40 k-points) on 4 vCPUs (Intel Xeon), summing to 39 s.", "Our DFT code, HSE06 single point (8 atoms, 36 k-points): 24 s on 16 vCPUs (Intel Xeon).", "Our DFT code, r²SCAN DFPT Γ-point phonons, permittivity and Born charges with their ground state (8 atoms, 72 k-points, further k-points of its own for the field's response): 55 s on 16 vCPUs (Intel Xeon).", "pydefect, finite-size charge corrections, 18 runs: 2 to 4 s each on 4 vCPUs (Intel Xeon), summing to 44 s.", "Its runs, timed or not, include those on the perfect crystal, and the semilocal search for the defect's structures."]}}